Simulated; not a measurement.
{"step": "ZnCl2* → ZnCl* + Cl*", "face": "Rh(111)", "about": "Part of a network of reactions for the thermal atomic layer deposition of Rh on itself. The slab was cut from the crystal at rev-vdW-DF2's lattice (a = 3.811 Å), and is 6.6 Å thick, with its lowest 50% of atoms held. In rev-vdW-DF2's tests of this slab with Cl, CO and an adatom, a finer k-mesh than the energies' moved an energy of adsorption by up to 0.01 eV (0.6%), a wider cell (where the site was the same) by 0.04 eV (2.1%), and more held layers by 0.06 eV (3.0%), where the percentages are of those energies' mean size. The clean slab has no moment in rev-vdW-DF2, but r²SCAN+rVV10 has a magnetic state that is 3 meV an atom lower, which isn't used.", "method": "Plane-wave PAW DFT in our DFT code. rev-vdW-DF2 made the structures and vibrations, from starts that learned potentials proposed, and r²SCAN+rVV10, optB88-vdW and RPBE are single points on those structures. optB88-vdW is close kin to rev-vdW-DF2, so their agreement shows little, and RPBE has no dispersion, so it binds large fragments too weakly. A star marks what is adsorbed. Each fragment is alone in its cell on a clean face, where a film that grows is crowded and rough. Energies are electronic, with no zero-point energy unless they say so. The slab is Rh64, with its lowest 32 atoms held, in a cell of 1.01 nm² by 25 Å, with a dipole correction. Its k-mesh is 2×2 shifted for structures and 3×3 shifted for energies, which are extrapolated from a Gaussian smearing of 0.2 eV. Each energy had a search for lower electronic states. rev-vdW-DF2's also tested for a magnet, and the other methods have spin only where it found one. Wavenumbers are with the slab held still, so by the reduced mass the stretch of a bond to one of its atoms is too low, by up to about half where that atom is much the lighter. Reactants and products are each at their lowest found, and apart, from runs that aren't among those timed here. Free molecules and solids were relaxed in rev-vdW-DF2 too, in cells and meshes of their own, and each method has one cutoff for them and the slab. Atoms count as bonded within 1.22 times the sum of their covalent radii plus 0.1 Å, and hollows of different stacking aren't told apart.", "search": "The learned potential PET-MAD began 18 scans and 40 guesses with the bonds half made, and refined the lowest, which it also tried at 24 other places. Another learned potential climbed from 32 copies of the lowest tops. DFT tried 4 of the lowest paths, and a lower one may exist. Moves between sites and conformers are taken to be faster than the step. One calculator jumped between all these structures, which is the likely cause of any warning on its trajectory's energy.", "known_errors": ["Against 15 barriers of small molecules on Ru, Rh, Ir and NiAl, derived from measurements (three are those of functionals that match molecular beams, one of them RPBE), the mean absolute error was 0.41 eV (46% of the mean size) in rev-vdW-DF2, 0.50 (55%) in r²SCAN+rVV10, 0.35 (39%) in optB88-vdW and 0.16 (18%) in RPBE. On average rev-vdW-DF2 put the 7 from the gas 0.56 eV (77%) too low, the 5 splittings on the surface 0.29 eV (31%) too low and the 3 recombinations 0.28 eV (22%) too high. In rev-vdW-DF2, 29 differences between them of over 0.2 eV (0.87 on average) were 58% off, and 86% had the right sign. So rev-vdW-DF2 missed our pass mark (0.2 eV and 25%, with differences under 50% off and 85% right in sign). RPBE met it. Trends between faces are barely tested. No measured case had a halogen, a precursor or a large ligand, or was on Mo or a silicide.", "In all 26 whole reactions that were checked against tabulated enthalpies (of metal halides, carbonyls and RuO₄), all four methods put the way from the gaseous precursor to the film too far uphill, by a mean 1.6 to 1.9 eV a molecule (47% to 57% of the mean size). Their spread doesn't show this error, and how it's shared among the steps is unknown.", "A random 162 steps were searched again on PET-MAD alone, about three times as hard and from another seed. In rev-vdW-DF2 its top was over 0.1 eV lower (about 14% of a typical barrier) in 24, and that much higher in 11. Only 10 of the lower ones were converged saddles that lead to the products, and those were at most 0.5 eV lower.", "As a test of the program alone, VASP made r²SCAN+rVV10 single points on the same structures for 1099 steps of smaller fragments without spin. Its barriers differed from our DFT code's by a mean 0.004 eV (0.6% of their mean size), and by at most 0.03."], "outcome": "The top is a saddle that was converged on DFT's forces, with a negative curvature along its mode. DFT relaxations from its two sides gave the structures before and after it. Those could stop at 0.05 eV/Å, so either may be a shelf and no true minimum.", "top_above_the_reactants_eV": {"rev-vdW-DF2": 0.12, "r²SCAN+rVV10": 0.16, "optB88-vdW": 0.14, "RPBE": 0.25, "range": "0.13 eV, 78% of their mean size (0.04 eV without RPBE)"}, "top_above_the_free_molecule_eV": {"rev-vdW-DF2": -1.74, "r²SCAN+rVV10": -2.11, "optB88-vdW": -1.76, "RPBE": -0.48, "range": "1.63 eV, 107% of their mean size (0.37 eV without RPBE)", "signs": "agree"}, "reaction_energy_eV": {"rev-vdW-DF2": -0.35, "r²SCAN+rVV10": -0.31, "optB88-vdW": -0.29, "RPBE": -0.49, "range": "0.20 eV, 56% of their mean size (0.06 eV without RPBE)", "signs": "agree"}, "rates": {"about": "By transition-state theory, at kT/h over the highest in free energy of the top and the two sides, with no tunnelling, diffusion or count of equivalent paths. Where two fragments meet, a constant is per site, and is to be multiplied by both coverages. The adsorbate's atoms vibrate harmonically on a rigid slab, with imaginary modes and those under 50 cm⁻¹ raised to that, which understates the entropy of what is loosely bound.", "°C": [200, 300, 400], "forward": {"rev-vdW-DF2_zero_point_change_to_the_top_eV": -0.01, "rev-vdW-DF2_prefactor_over_the_top_at_300_°C_per_s": "2.0e+12", "log10_rate_constant_per_s": {"rev-vdW-DF2": [11.1, 11.3, 11.5], "r²SCAN+rVV10": [10.7, 11.0, 11.2], "optB88-vdW": [10.9, 11.2, 11.4], "RPBE": [9.8, 10.2, 10.6], "range": [1.3, 1.1, 0.9], "range_without_RPBE": [0.4, 0.3, 0.3]}}, "backward": {"rev-vdW-DF2_zero_point_change_to_the_top_eV": -0.01, "rev-vdW-DF2_prefactor_over_the_top_at_300_°C_per_s": "1.7e+12", "log10_rate_constant_per_s": {"rev-vdW-DF2": [7.3, 8.2, 8.8], "r²SCAN+rVV10": [7.4, 8.2, 8.8], "optB88-vdW": [7.8, 8.6, 9.2], "RPBE": [4.5, 5.9, 6.8], "range": [3.3, 2.7, 2.4], "range_without_RPBE": [0.5, 0.4, 0.4]}}, "from_the_gas": {"about": "Of an ideal gas that is trapped at every collision, and then either leaves or takes this step, on 15 sites a nm².", "collisions_per_site_and_s_at_10_Pa": [6900.0, 6300.0, 5800.0], "log10_chance_per_collision": {"rev-vdW-DF2": [0.0, 0.0, 0.0], "r²SCAN+rVV10": [0.0, 0.0, 0.0], "optB88-vdW": [0.0, 0.0, 0.0], "RPBE": [0.0, -0.1, -0.2], "range": [0.0, 0.1, 0.2], "range_without_RPBE": [0.0, 0.0, 0.0]}}}, "in_rev-vdW-DF2": {"apart": {"ZnCl2*": "Zn to 4 Rh; Cl to 1 Rh (×2)", "ZnCl*": "Zn to 3 Rh", "Cl*": "Cl to 3 Rh"}, "along_the_path": {"before": {"eV_against_the_top_on_the_structures_mesh": -0.01, "parting_Zn1–Cl2_Å": 2.42, "bonded": "Zn to 3 Rh; Cl to 1 Rh (×2)"}, "top": {"eV_against_the_top_on_the_structures_mesh": 0.0, "parting_Zn1–Cl2_Å": 2.48, "bonded": "Zn to 3 Rh; Cl to 1 Rh (×2)"}, "after": {"eV_against_the_top_on_the_structures_mesh": -0.18, "parting_Zn1–Cl2_Å": 3.08, "bonded": "Zn to 3 Rh; Cl to 3 Rh; Cl to 1 Rh"}}, "at_the_top": {"bonds_to_the_slab_Å": {"Zn1–Rh(s)": [2.55, 2.56, 2.63], "Cl2–Rh(s)": [2.43], "Cl3–Rh(s)": [2.44]}, "own_bonds_Å": {"Zn1–Cl2": 2.48, "Zn1–Cl3": 2.42}, "bader_charge_e": -0.28, "bader_charges_e": {"Zn1": 0.65, "Cl2": -0.46, "Cl3": -0.47}, "work_function_eV": {"clean": 5.43, "with_it": 5.36}, "d_band_centre_of_the_bonded_atoms_when_clean_eV": -1.77, "largest_move_of_a_slab_atom_Å": 0.12, "wavenumbers_cm-1": "32i 50 52 79 133 141 171 208 221", "structure_Å": "Zn1 0.00 0.00 2.00; Cl2 0.43 2.42 2.34; Cl3 2.08 -1.14 2.49; Rh(s) -1.54 0.78 0.02; Rh(s) -0.19 -1.58 -0.01; Rh(s) 1.25 0.83 -0.07; Rh(s) -0.17 3.13 0.09; Rh(s) 2.53 -1.53 0.12"}}, "notes": ["No barrier was sought between the gas and its adsorbed state."], "run_times": ["a search for a fragment's poses with the learned potential PET-MAD (67 atoms): 259 s on 16 vCPUs (AMD EPYC).", "a search for a step's saddles with the learned potential PET-MAD (67 atoms): 669 s on 16 vCPUs (AMD EPYC).", "rev-vdW-DF2 search for a saddle and its ends in our DFT code, with the learned potential PET-MAD choosing the steps, 2 runs (67 atoms): 241 to 600 s each on 16 vCPUs (AMD EPYC).", "rev-vdW-DF2 relaxation of a slab in our DFT code (64 atoms): 27 s on 16 vCPUs (AMD EPYC).", "rev-vdW-DF2 single point on a slab in our DFT code, with a search for lower electronic states, 3 runs (64 to 67 atoms): 18 to 328 s each on 16 vCPUs (AMD EPYC).", "r²SCAN+rVV10 single point on a slab in our DFT code, with a search for lower electronic states, 2 runs (64 to 67 atoms): 101 to 208 s each on 16 vCPUs (AMD EPYC, Intel Xeon).", "optB88-vdW single point on a slab in our DFT code, with a search for lower electronic states, 2 runs (64 to 67 atoms): 40 to 91 s each on 16 vCPUs (AMD EPYC, Intel Xeon).", "RPBE single point on a slab in our DFT code, with a search for lower electronic states, 2 runs (64 to 67 atoms): 29 to 33 s each on 16 vCPUs (AMD EPYC).", "searches for saddles and their ends with a learned potential, and not DFT (67 atoms): 12 s on one shared H100.", "rev-vdW-DF2 force constants of an adsorbate by finite differences in our DFT code (67 atoms): 272 s on 16 vCPUs (AMD EPYC)."]}